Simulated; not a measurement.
{"formula": "LaPtAuIn", "space_group": "F-43m", "property": "plasma frequency and Fermi velocity", "method": {"name": "r²SCAN", "program": "The DFT code and BoltzTraP2 26.3.1", "known_error": "In our tests on 28 metals, its plasma frequencies missed the measured ones by 13% in the median and were mostly too high, most of all in the magnets Fe and FeSn, at 1.7 and 2.6 times the measured."}, "notes": ["BoltzTraP2 interpolated the bands from 195 irreducible k-points. The sums over the Fermi surface are at 300 K, without spin–orbit coupling. The plasma frequency is Drude's, unscreened. All electrons are taken to have one mean free path λ, which isn't calculated. Correlations that make electrons heavier are left out."], "values": {"plasma_frequency_eV": 6.37, "rms_fermi_velocity_1e5_m_per_s": 7.6, "resistivity_times_mean_free_path_1e-16_ohm_m2": 10.2}, "structure": {"cell": {"a": 7.1}, "sites": [["La", "4a", 0, 0, 0], ["Pt", "4c", 0.25, 0.25, 0.25], ["Au", "4d", 0.75, 0.75, 0.75], ["In", "4b", 0.5, 0.5, 0.5]], "relaxed_in": "r²SCAN", "starting_structure": "a calculated one from the Alexandria database"}, "ground_state": {"method": "r²SCAN", "program": "dft", "energy_above_hull_meV_per_atom": 127, "magnetic_order": "none"}, "notes_on_the_results": {"notes": ["On their own k-mesh, these sums have 0.60 states per eV and atom at the Fermi level."]}, "run_times": {"this_property": ["r²SCAN single point with band energies, 5 runs (4 atoms, 8×8×8 k-mesh): from 5 s (bands at 35 k-points) to 41 s (bands at 320 k-points) on 4 vCPUs, summing to 1.9 min.", "BoltzTraP2, band interpolation and Boltzmann transport, 3 runs (4 atoms, 4 bands): from 12 s (35 irreducible k-points) to 17 s (195 irreducible k-points) on 4 vCPUs (AMD EPYC), summing to 41 s.", "Together these used 10 vCPU-minutes."]}}